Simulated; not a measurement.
{"title": "CH₃* + H* → CH₄(g), at two top atoms that face each other across a trough (Ga–CH₃ and Sb–H) on GaSb(110)", "sort": "recombinative desorption", "process": "epitaxy on GaSb from the vapour, or its doping, pretreatment or contamination", "equation": "CH₃* + H* → CH₄(g)", "surface": "GaSb(110): unreconstructed, and the face of cleavage rather than the usual one of growth. It is clean but for the reacting site. The site is two top atoms that face each other across a trough (Ga and Sb), of which the first bears CH₃ and the second H. In the equation, * marks a group on the surface.", "series": [{"series": "recombinative desorption, as the crystal changes (reaction: CH₃* + H* → CH₄(g); face: (110); cover of the other sites: none; site: two top atoms that face each other across a trough)", "what_changes": "the crystal", "here": "GaSb, at two top atoms that face each other across a trough (Ga–CH₃ and Sb–H)"}, {"series": "recombinative desorption, as the reaction changes (crystal: GaSb; face: (110); cover of the other sites: none; site: two top atoms that face each other across a trough)", "what_changes": "the reaction", "here": "CH₃* + H* → CH₄(g), at two top atoms that face each other across a trough (Ga–CH₃ and Sb–H)"}, {"series": "recombinative desorption, as the site changes (reaction: CH₃* + H* → CH₄(g); crystal: GaSb; face: (110); cover of the other sites: none)", "what_changes": "the site", "here": "at two top atoms that face each other across a trough (Ga–CH₃ and Sb–H)"}], "method": {"slab": "The slab has 5 atomic layers, and was built at the bulk's r²SCAN+rVV10 lattice constants. Its lowest layer is held, as is the underside's ending of H. The top's reconstruction and cover were chosen, and weren't tested against others. For this record DFT relaxed all but the 24 held atoms of the slab's 77 (Ga₃₀Sb₃₀CH₁₆), in a periodic cell of 12.95 by 12.21 Å at 90° (1.58 nm²) that is 25 Å high.", "dft": "Plane-wave PAW DFT in our DFT code, with a cutoff of 510 eV (around which the plane waves fade out), a 2×2 mesh of k-points shifted from Γ by 0.5 and 0.5 of a step, Gaussian smearing of 0.02 eV and a dipole correction. Each gas is one molecule in a box, at the same cutoff. Structures were converged on r²SCAN+rVV10's own forces, to 0.03 eV/Å unless a doubt says otherwise, by our optimiser, in which a learned potential only chooses the next point. Each energy is then a single point with a search for lower electronic states, magnetic ones included. The values in HSE06-D3(BJ), rev-vdW-DF2, RPBE and ωB97M-V are such single points on r²SCAN+rVV10's structures, and not those methods' own minima or saddles. RPBE has no dispersion term, so can put a state that dispersion binds, as it does a large adsorbed molecule, far too high.", "search": "Paths were searched with the potential PET-MAD (PET-MAD-S 1.6, learned from r²SCAN without spin), with D3(BJ) added. From 1 choice of reacting atoms it relaxed 95 poses with the bonds half made, tried to climb from 1 of them to saddles, and drove the bonds from 10 other starts, and found 10 paths, repeats included. One of the lowest paths was then tried in DFT. Each saddle has a negative curvature in DFT, and was followed down on both sides. A lower path, or another reaction altogether, may exist.", "zero_point_terms": "They are harmonic, from the vibrations of 13 atoms at and around the reacting bonds, with all the others held. Each is for r²SCAN+rVV10's own states, and needn't suit a method whose value is between others.", "warnings": "The optimiser's points go through the program's interface for dynamics, which can warn of a trajectory's energy whenever the search jumps to an unrelated structure. A real change of electronic state at a given structure shows against its single point, and is then listed as a doubt."}, "known_errors": ["This sort of step missed our check against measurements. Against 6 measured barriers to the desorption of H₂ from Si, Ge and diamond, and of HCl and HBr from Ge, with zero-point terms added and the lowest of our mechanisms for each, r²SCAN+rVV10 was off by 0.33 eV on average (15% of their mean size), and too high in 4. On the same structures the error was 0.34 eV (15%) in HSE06-D3(BJ), 0.43 eV (19%) in rev-vdW-DF2, 0.49 eV (21%) in RPBE. Of 8 differences over 0.3 eV between those cases, r²SCAN+rVV10 had the right sign in 8, and was off by 0.63 eV (39%) on average. Most of the references rest on desorption peaks with an assumed prefactor, and are uncertain by about 15%. The largest misses, on diamond, are each for one mechanism. ", "In 94 random steps of this kind, a second search with two to four times the tries found a path more than 0.1 eV lower, or one with no barrier, in 6, where barriers averaged 1.0 eV. Six slower ones hadn't ended, and neither search can find a mechanism that wasn't among its routes.", "On our structures, mostly of non-metals, VASP's single points repeated 133 of r²SCAN+rVV10's barriers to 0.008 eV on average (1% of their mean size), and 159 reaction energies to 0.012 eV (1%). A finer k-mesh moved such values by under 0.01 eV on average (under 1%), and by 0.17 eV at most.", "Energies are electronic ones, extrapolated to no smearing, with no zero-point, thermal or entropy terms and no spin–orbit coupling. They hold for this slab and coverage, and the slab's size wasn't varied for this case."], "reacting_bonds": {"site_and_mechanism": "the two groups join and leave", "bonds_to_form": ["C74–H73"], "bonds_to_break": ["Ga8–C74", "Sb10–H73"]}, "outcome": "One saddle was found on the path.", "values": [{"quantity": "barrier", "definition": "The energy of the saddle less that of the surface before the step.", "eV": {"r²SCAN+rVV10": 1.05, "HSE06-D3(BJ)": 1.13, "rev-vdW-DF2": 1.0, "RPBE": 1.11, "ωB97M-V": 1.42}, "agreement": "The slab's 4 methods with dispersion span 0.42 eV, or 40% of r²SCAN+rVV10's value.", "zero_point_term_to_add_eV": {"r²SCAN+rVV10": -0.05}}, {"quantity": "reverse barrier", "definition": "The energy of the saddle less that of the path's end.", "eV": {"r²SCAN+rVV10": 1.97, "HSE06-D3(BJ)": 2.04, "rev-vdW-DF2": 1.95, "RPBE": 2.17, "ωB97M-V": 2.34}, "agreement": "The slab's 4 methods with dispersion span 0.39 eV, or 20% of r²SCAN+rVV10's value.", "zero_point_term_to_add_eV": {"r²SCAN+rVV10": -0.14}}, {"quantity": "reaction energy", "definition": "The energy of the products apart less that of the surface before the step. It's negative where the step releases energy. The surface after is the lowest of 2 relaxed forms.", "eV": {"r²SCAN+rVV10": -0.74, "HSE06-D3(BJ)": -0.68, "rev-vdW-DF2": -0.81, "RPBE": -1.19, "ωB97M-V": -0.7}, "agreement": "The slab's 4 methods with dispersion agree on the sign, and span 0.13 eV, or 18% of r²SCAN+rVV10's value. RPBE, without dispersion, has the same sign as r²SCAN+rVV10.", "zero_point_term_to_add_eV": {"r²SCAN+rVV10": 0.06}}, {"quantity": "reaction energy before anything leaves", "definition": "The energy of the path's end less that of the surface before the step.", "eV": {"r²SCAN+rVV10": -0.92, "HSE06-D3(BJ)": -0.91, "rev-vdW-DF2": -0.95, "RPBE": -1.06, "ωB97M-V": -0.92}, "agreement": "The slab's 4 methods with dispersion agree on the sign, and span 0.04 eV, or 4% of r²SCAN+rVV10's value. RPBE, without dispersion, has the same sign as r²SCAN+rVV10.", "zero_point_term_to_add_eV": {"r²SCAN+rVV10": 0.09}}, {"quantity": "desorption energy of what leaves", "definition": "The energy of the products apart less that of the path's end. It includes the surface's relaxation afterwards, and no barrier to it was searched for.", "eV": {"r²SCAN+rVV10": 0.18, "HSE06-D3(BJ)": 0.23, "rev-vdW-DF2": 0.14, "RPBE": -0.13, "ωB97M-V": 0.22}, "agreement": "The slab's 4 methods with dispersion agree on the sign, and span 0.09 eV, or 50% of r²SCAN+rVV10's value. RPBE, without dispersion, has the opposite sign to r²SCAN+rVV10.", "zero_point_term_to_add_eV": {"r²SCAN+rVV10": -0.03}}], "rate_constants": {"about": "log₁₀ of rates in s⁻¹ over one saddle at one site, by harmonic transition-state theory. Each takes its method's energies, and r²SCAN+rVV10's quantum vibrations of the atoms that the zero-point terms cover, with those under 50 cm⁻¹ raised to that. The spread is that of the methods with dispersion. It isn't the whole error, since tunnelling, other paths, anharmonic motion and the other atoms' entropy are left out. None is given where a barrier is too low for the theory, or from a molecule that the method binds by under 3kT. They haven't been checked against measurements, and aren't rates of growth or etching.", "tables": [{"of": "From the surface before the step over the saddle.", "rates": [{"celsius": 400, "log10_per_second": {"r²SCAN+rVV10": 4.8, "HSE06-D3(BJ)": 4.2, "rev-vdW-DF2": 5.2, "RPBE": 4.3, "ωB97M-V": 2.0}, "spread_in_decades": 3.2}, {"celsius": 550, "log10_per_second": {"r²SCAN+rVV10": 6.2, "HSE06-D3(BJ)": 5.7, "rev-vdW-DF2": 6.5, "RPBE": 5.8, "ωB97M-V": 3.9}, "spread_in_decades": 2.6}, {"celsius": 700, "log10_per_second": {"r²SCAN+rVV10": 7.1, "HSE06-D3(BJ)": 6.7, "rev-vdW-DF2": 7.4, "RPBE": 6.8, "ωB97M-V": 5.2}, "spread_in_decades": 2.2}]}, {"of": "Backwards from the path's end over the saddle. The molecule can desorb instead, so this doesn't rank gases by how readily they react.", "rates": [{"celsius": 400, "log10_per_second": {"r²SCAN+rVV10": null, "HSE06-D3(BJ)": -3.8, "rev-vdW-DF2": null, "RPBE": null, "ωB97M-V": -6.1}}]}]}, "states": {"about": "All of these are r²SCAN+rVV10's, unless a key names another method. An atom's number is its place in the cell, and a bonded neighbour is any atom within about 1.3 times the sum of the covalent radii, which at a saddle can be a mere contact. Energies count from the surface before the step, with any arriving gas far away. An imaginary wavenumber is from DFT's curvature along a direction that the optimiser's model gave, so its size is a lower limit. Stiff vibrations are the harmonic ones above 1300 cm⁻¹, of the atoms around the reacting bonds alone. A slab's gap and edges are those of the whole thin slab at its k-points, surface states and underside included, so they aren't the material's own. Those points omit Γ, so they can overstate even the slab's gap, and serve only to compare states. Where a molecule has no bound empty level, its LUMO is a state of its box. The dipole is the whole cell's, and is positive where its positive end is on top.", "in_order": [{"state": "the surface before the step", "is": "a minimum", "energy_eV": 0.0, "lengths_Å": {"C74–H73": 3.37, "Ga8–C74": 1.98, "Sb10–H73": 1.7}, "stiff_vibrations_per_cm": [1443, 1447, 1954, 3014, 3102, 3107], "bonded_neighbours_Å": {"Ga8": "C74 1.98, Sb4 2.68, Sb5 2.69, Sb20 2.69", "Sb10": "H73 1.70, Ga1 2.66, Ga2 2.67, Ga22 2.70", "H73": "Sb10 1.70", "C74": "H77 1.09, H76 1.09, H75 1.09, Ga8 1.98"}, "bader_charges_e": {"Ga8": 0.65, "Sb10": -0.01, "H73": -0.27, "C74": -0.38}, "gap_eV": {"r²SCAN+rVV10": 1.29, "HSE06-D3(BJ)": 1.65}, "band_edges_from_the_vacuum_eV": {"r²SCAN+rVV10": {"highest_filled": -5.0, "lowest_empty": -3.7}, "HSE06-D3(BJ)": {"highest_filled": -5.14, "lowest_empty": -3.49}}, "dipole_e_Å": 0.05}, {"state": "the path's start", "is": "a minimum", "energy_eV": 0.0, "lengths_Å": {"C74–H73": 3.37, "Ga8–C74": 1.98, "Sb10–H73": 1.7}}, {"state": "the saddle", "is": "a saddle", "energy_eV": 1.05, "lengths_Å": {"C74–H73": 1.59, "Ga8–C74": 2.19, "Sb10–H73": 1.96}, "angles_deg": {"Ga8–C74–H73": 142, "Sb10–H73–C74": 152}, "imaginary_wavenumber_per_cm": 1167, "stiff_vibrations_per_cm": [1350, 1411, 3046, 3218, 3228], "bonded_neighbours_Å": {"Ga8": "C74 2.19, Sb20 2.67, Sb4 2.67, Sb5 2.69", "Sb10": "H73 1.96, Ga2 2.63, Ga1 2.66, Ga22 2.70", "H73": "Sb10 1.96", "C74": "H76 1.08, H77 1.08, H75 1.08, Ga8 2.19"}, "bader_charges_e": {"Ga8": 0.53, "Sb10": -0.26, "H73": 0.04, "C74": -0.42}, "gap_eV": {"r²SCAN+rVV10": 1.31, "HSE06-D3(BJ)": 1.65}, "dipole_e_Å": 0.16}, {"state": "the path's end", "is": "a minimum", "energy_eV": -0.92, "lengths_Å": {"C74–H73": 1.09, "Ga8–C74": 3.3, "Sb10–H73": 4.04}, "bonded_neighbours_Å": {"Ga8": "Sb20 2.62, Sb4 2.63, Sb5 2.63", "Sb10": "Ga1 2.62, Ga2 2.63, Ga22 2.67", "H73": "C74 1.09", "C74": "H76 1.09, H73 1.09, H75 1.09, H77 1.09"}, "bader_charges_e": {"Ga8": 0.36, "Sb10": -0.29, "H73": 0.01, "C74": -0.02}, "gap_eV": {"r²SCAN+rVV10": 1.35, "HSE06-D3(BJ)": 1.7}, "dipole_e_Å": 0.09}, {"state": "the surface after the step", "is": "a minimum", "bonded_neighbours_Å": {"Ga8": "Sb20 2.61, Sb5 2.63, Sb4 2.63", "Sb10": "Ga1 2.63, Ga2 2.63, Ga22 2.67"}, "bader_charges_e": {"Ga8": 0.33, "Sb10": -0.29}, "gap_eV": {"r²SCAN+rVV10": 1.35, "HSE06-D3(BJ)": 1.69}, "band_edges_from_the_vacuum_eV": {"r²SCAN+rVV10": {"highest_filled": -5.06, "lowest_empty": -3.72}, "HSE06-D3(BJ)": {"highest_filled": -5.2, "lowest_empty": -3.51}}, "dipole_e_Å": 0.03}, {"state": "the leaving gas", "is": "a molecule of CH₄", "lengths_Å": {"C74–H73": 1.09}, "bonded_neighbours_Å": {"H73": "C74 1.09", "C74": "H75 1.09, H76 1.09, H77 1.09, H73 1.09"}, "bader_charges_e": {"H73": -0.01, "C74": 0.02}, "homo_lumo_gap_eV": {"r²SCAN+rVV10": 9.73, "HSE06-D3(BJ)": 10.18}}]}, "structures": {"about": "Positions in Å of the reacting groups and the atoms that hold them, with the vacuum along +z. The slab is periodic in its plane, so two bonded atoms may be printed a cell apart. The minima and saddles are r²SCAN+rVV10's.", "the path's start": "Ga1 -0.23 11.81 15.50; Ga2 4.57 11.82 15.52; Sb4 2.20 4.25 16.32; Sb5 6.43 4.27 16.30; Ga8 4.30 5.90 16.17; Sb10 2.17 10.71 15.82; Sb20 4.34 7.43 13.96; Ga22 2.22 8.97 13.76; H73 2.15 9.69 17.17; C74 4.24 7.11 17.74; H75 3.27 7.62 17.77; H76 4.35 6.52 18.66; H77 5.03 7.85 17.71", "the saddle": "Ga1 -0.11 11.71 15.54; Ga2 4.47 11.75 15.49; Sb4 2.15 4.21 16.29; Sb5 6.40 4.36 16.38; Ga8 4.21 5.88 15.98; Sb10 2.21 10.54 16.10; Sb20 4.32 7.46 13.83; Ga22 2.22 9.06 13.83; H73 2.82 8.97 17.11; C74 3.57 7.57 17.21; H75 2.66 7.44 16.62; H76 3.50 7.37 18.27; H77 4.37 8.21 16.86", "the path's end": "Ga1 0.00 11.68 15.52; Ga2 4.32 11.68 15.53; Sb4 2.15 4.26 16.28; Sb5 6.48 4.27 16.28; Ga8 4.31 5.57 15.55; Sb10 2.16 10.39 16.28; Sb20 4.32 7.56 13.85; Ga22 2.16 9.11 13.94; H73 4.26 8.23 18.97; C74 4.28 7.36 18.33; H75 3.32 7.26 17.84; H76 4.49 6.47 18.91; H77 5.07 7.51 17.58"}, "run_times": ["relaxations with the learned potential PET-MAD and D3(BJ) (77 atoms): 43 s on 8 vCPUs (AMD EPYC).", "search for the step's paths with the learned potential PET-MAD and D3(BJ) (77 atoms): 971 s on 16 vCPUs (AMD EPYC).", "r²SCAN+rVV10 relaxation in our DFT code, with the learned potential PET-MAD choosing the steps, 3 runs (72 to 77 atoms): 82 to 243 s each on 16 vCPUs (AMD EPYC, Intel Xeon).", "r²SCAN+rVV10 single point in our DFT code, with a search for lower electronic states, 7 runs (72 to 77 atoms): 129 to 526 s each on 16 vCPUs (AMD EPYC, AMD EPYC 9755, Intel Xeon, Intel Xeon 6975P-C).", "r²SCAN+rVV10 search for saddles and their ends in our DFT code, with the learned potential PET-MAD choosing the steps (77 atoms): 967 s on 16 vCPUs (AMD EPYC).", "r²SCAN+rVV10 relaxation of a molecule in our DFT code, with the learned potential PET-MAD choosing the steps (5 atoms): 13 s on 8 vCPUs (AMD EPYC).", "r²SCAN+rVV10 single point of a molecule in our DFT code, with a search for lower electronic states (5 atoms): 22 s on 8 vCPUs (AMD EPYC 9755).", "rev-vdW-DF2 single point of a molecule in our DFT code, with a search for lower electronic states (5 atoms): 21 s on 8 vCPUs (AMD EPYC).", "RPBE single point of a molecule in our DFT code, with a search for lower electronic states (5 atoms): 6 s on 8 vCPUs (AMD EPYC 9755).", "HSE06-D3(BJ) single point of a molecule in our DFT code, with a search for lower electronic states (5 atoms): 15 s on 8 vCPUs (AMD EPYC 9755).", "ωB97M-V single point of a molecule in our DFT code, with a search for lower electronic states (5 atoms): 56 s on 8 vCPUs (AMD EPYC).", "rev-vdW-DF2 single point in our DFT code, with a search for lower electronic states (77 atoms): 128 s on 16 vCPUs (Intel Xeon).", "RPBE single point in our DFT code, with a search for lower electronic states (77 atoms): 108 s on 16 vCPUs (AMD EPYC).", "HSE06-D3(BJ) single point in our DFT code, with a search for lower electronic states (77 atoms): 25 s on one H100.", "ωB97M-V single point in our DFT code, with a search for lower electronic states (77 atoms): 74 s on one H100.", "rev-vdW-DF2 single points on 3 structures in our DFT code, with a search for lower electronic states (77 atoms): 213 s on 16 vCPUs (AMD EPYC).", "RPBE single points on 3 structures in our DFT code, with a search for lower electronic states (77 atoms): 327 s on 16 vCPUs (AMD EPYC).", "HSE06-D3(BJ) single points on 3 structures in our DFT code, with a search for lower electronic states (77 atoms): 70 s on one H100.", "ωB97M-V single points on 3 structures in our DFT code, with a search for lower electronic states (77 atoms): 213 s on one H100.", "r²SCAN+rVV10 force constants by finite differences in our DFT code, 4 runs (72 to 77 atoms): 1,208 to 1,501 s each on 16 vCPUs (AMD EPYC, AMD EPYC 9755).", "r²SCAN+rVV10 force constants by finite differences in our DFT code (5 atoms): 101 s on 8 vCPUs (AMD EPYC)."]}